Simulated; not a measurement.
{"formula": "C14H20Se4", "space_group": "P2_1/c", "property": "spin–orbit splittings at the band edges", "method": {"name": "r²SCAN with spin–orbit coupling", "program": "dft", "known_error": "In our tests on 11 semiconductors with no atom heavier than tellurium, r²SCAN's split-off energies were typically 5% under the measured ones (in Carrier and Wei, arXiv:cond-mat/0403409), while its gaps are usually too narrow, and its spin splittings have had only one test against measurement (Sakano et al., arXiv:1205.3005)."}, "notes": ["The bands, and so the gap, were made self-consistent with spin–orbit coupling, with no atom moved.", "The crystal has an inversion, which with time reversal keeps every level twofold, so no band's spins are split.", "Coordinates of k are in the reciprocal axes of the conventional cell.", "The remaining notes are on the crystal's structure and ground state.", "In a crystal of molecules, the gap in r²SCAN+rVV10 was typically 35 to 45% narrower than by G₀W₀ in our tests."], "values": {"r²SCAN_gap_without_the_coupling_eV": 3.32, "r²SCAN_gap_with_the_coupling_eV": 3.32, "valence_top_at": "near k = (0.31, 0.02, 0.1)", "conduction_bottom_at": "zone-boundary point k = (0.5, 0, 0)", "valence_spin_splitting_meV": 0, "valence_spin_splitting_coefficient_α_eV_Å": 0, "conduction_spin_splitting_meV": 0, "conduction_spin_splitting_coefficient_α_eV_Å": 0}, "structure": {"cell": {"a": 4.494, "b": 17.211, "c": 10.164, "beta": 89.75}, "sites": [["C", "4e", 0.0193, 0.1929, 0.5032], ["C", "4e", 0.0368, 0.0758, 0.3575], ["C", "4e", 0.0492, 0.533, 0.6932], ["C", "4e", 0.2179, 0.1319, 0.4416], ["C", "4e", 0.2337, 0.0202, 0.2788], ["C", "4e", 0.4535, 0.6622, 0.6986], ["C", "4e", 0.4115, 0.2041, 0.725], ["H", "4e", 0.0875, 0.7291, 0.0713], ["H", "4e", 0.0951, 0.0717, 0.7506], ["H", "4e", 0.1002, 0.6093, 0.2111], ["H", "4e", 0.0905, 0.0003, 0.8749], ["H", "4e", 0.1178, 0.5428, 0.08], ["H", "4e", 0.1508, 0.6684, 0.9323], ["H", "4e", 0.3363, 0.0997, 0.5183], ["H", "4e", 0.3711, 0.5147, 0.8455], ["H", "4e", 0.3872, 0.054, 0.2173], ["H", "4e", 0.3877, 0.1602, 0.3806], ["Se", "4e", 0.2386, 0.2299, 0.1093], ["Se", "4e", 0.2882, 0.6, 0.5754]], "relaxed_in": "r²SCAN+rVV10", "starting_structure": "a measured one from the Crystallography Open Database"}, "ground_state": {"method": "r²SCAN+rVV10", "program": "dft", "energy_above_hull_meV_per_atom": 239, "magnetic_order": "none"}, "notes_on_the_results": {"notes": ["Without the coupling, neither edge is a threefold level that lies clear of the other bands, so no split-off energy is given.", "The remaining notes are on the crystal's structure and ground state.", "Its volume ends 5% smaller than in the measured structure from which it began. The calculation leaves out thermal and zero-point expansion."]}, "run_times": {"this_property": ["r²SCAN single point, 2 runs (76 atoms): 10 s (20 k-points) and 21 s (56 k-points) on 16 vCPUs (Intel Xeon).", "r²SCAN single point with band energies, 3 runs (76 atoms, 20 k-points): from 13 s (bands at 42 k-points) to 50 s (bands at 37 k-points) on 16 vCPUs, summing to 81 s.", "r²SCAN+SOC single point with band energies (76 atoms, 20 k-points, with a search for the band edges over many further k-points): 73 s on 16 vCPUs (Intel Xeon).", "Together these used 49 vCPU-minutes."]}}